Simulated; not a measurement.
{"formula": "TlAgV2O6", "space_group": "C2/c", "property": "large polarons", "method": {"name": "r²SCAN, by Fröhlich's model and Feynman's solution of it, from the band masses, the Born charges and the vibrations at Γ", "program": "dft", "known_error": "In our tests on six simple semiconductors and halides, the electrons' coupling lay within 20% of the value that follows from measurements in five (listed by Devreese, arXiv:cond-mat/0004497) and was half of it in CuCl (whose measured phonon we took from memory), and holes, edges of d or f bands and compounds of Pb, Bi or Po weren't tested."}, "notes": ["Spin–orbit coupling is left out. Where an edge is made of the levels of Tl, other than s levels, it can change that carrier's mass severalfold, and the other values change with the mass.", "Masses are in electron masses, at the polar phonons' energy from each band edge, and α is the Fröhlich coupling. The model leaves out short-range forces, which can trap a carrier whatever its α.", "Here k is in the reciprocal vectors of the cell that is given.", "The remaining notes are on the crystal's structure and ground state.", "r²SCAN puts Cu's and Ag's filled d levels too high, so such a compound's gap is typically 0.8 to 1.5 eV too narrow, and can close."], "values": {"electron_frohlich_coupling": null, "electron_polaron_binding_meV": null, "electron_polaron_mass_m_e": null, "hole_frohlich_coupling": null, "hole_polaron_binding_meV": null, "hole_polaron_mass_m_e": null, "mean_longitudinal_polar_phonon_meV": 34}, "structure": {"cell": {"a": 10.743, "b": 10.184, "c": 5.839, "beta": 103.48}, "sites": [["Tl", "4e", 0, 0.2142, 0.25], ["Ag", "4e", 0, 0.6063, 0.25], ["V", "8f", 0.2139, 0.0822, 0.7834], ["O", "8f", 0.127, 0.4234, 0.1501], ["O", "8f", 0.1553, 0.0115, 0.0198], ["O", "8f", 0.1628, 0.2339, 0.7308]], "relaxed_in": "r²SCAN", "starting_structure": "a measured one from the Crystallography Open Database"}, "ground_state": {"method": "r²SCAN", "program": "dft", "energy_above_hull_meV_per_atom": 0, "magnetic_order": "none"}, "notes_on_the_results": {"notes": ["ε∞ is 4.62 and ε₀ is 11.0, and 1/ε∞ − 1/ε₀, as a mean over directions, is 0.125. The longitudinal polar modes that screen most lie between 10 and 118 meV. One mean stands for them only roughly.", "Electrons, at a point near k = (0.55, 0, −0.23): the conductivity mass is 6.1, and α uses ⟨√m⟩² = 6.8. Summed over the polar modes, α is 7.54, and with a mean phonon of 34 meV the length √(ħ/2mω) is 4.1 Å. The polaron is bound by 301 meV, and its mass is 210. By direction and band, the masses run from about 3.9 to 13 or more, so one mass stands for them only roughly. The polaron's binding and mass are unsure, since so strongly coupled a carrier may well trap itself and hop, which a large polaron's model doesn't describe. None of these numbers for the electrons counts as a value, since in r²SCAN another valley at a point near k = (0.66, 0, 0.38), or a flat stretch of the band, lies within 0.05 eV of their edge, and the model leaves that out.", "Holes, at the zone-boundary point k = (1, 0, 0): the conductivity mass is 6.4, and α uses ⟨√m⟩² = 14. Summed over the polar modes, α is 10.95, and with a mean phonon of 34 meV the length √(ħ/2mω) is 2.8 Å. The polaron is bound by 530 meV, and its mass is 1200. By direction and band, the masses run from about 6.1 to 47 or more, so one mass stands for them only roughly. The polaron's binding and mass are unsure, since so strongly coupled a carrier may well trap itself and hop, which a large polaron's model doesn't describe. None of these numbers for the holes counts as a value, since their band is so far from a parabola that the fitted conductivity mass may be far too light, and since in r²SCAN another valley at a point near k = (0.14, 0.64, 0.22), or a flat stretch of the band, lies within 0.05 eV of their edge, and the model leaves that out."]}, "run_times": {"this_property": ["r²SCAN DFPT Γ-point phonons, permittivity and Born charges with their ground state (20 atoms, 48 k-points, further k-points of its own for the field's response): 66 s on 16 vCPUs (AMD EPYC).", "r²SCAN single point with band energies, 2 runs (20 atoms, 36 k-points): 15 s (bands at 197 k-points) and 17 s (bands at 105 k-points) on 16 vCPUs (AMD EPYC).", "r²SCAN single point with band energies, 5 runs (20 atoms, 36 k-points): from 14 s (bands at 1 k-point) to 20 s (bands at 15 k-points) on 4 vCPUs (AMD EPYC), summing to 87 s.", "Together these used 32 vCPU-minutes."]}}